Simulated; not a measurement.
{"formula": "BaAg2S2", "space_group": "P-3m1", "property": "point defect", "of": {"defect": "La on Ba's site"}, "method": {"name": "r²SCAN supercell at one k-point, searched from several starting structures in PBEsol, corrected for its size, and set against HSE06's band edges", "program": "VASP 6.6.1, with our DFT code for the band edges and the permittivity, and pydefect 0.10.1 for the correction"}, "notes": ["Charges from +1 to −1 were calculated, in a supercell of 50 atoms whose images lie 10.5 Å apart. There, at one mean-value k-point, away from Γ, VASP relaxed ten defect structures with PBEsol, and then, with r²SCAN, the best at each charge that the defect held. A relaxation stops, often at its first step in the second functional, once it is predicted to gain under 4 meV more in the first or 8 meV in the second, and that gain is counted. One that runs out of steps may have up to 50 meV left. The size correction (after Kumagai and Oba) uses a static permittivity of 13.4 to 15.9 by axis.", "Only the nearest neighbours are listed, so longer bonds may be left out.", "The remaining notes are on the crystal's structure and ground state.", "A real form can lie above another if it is made at high pressure or temperature. DFT can also misrank two forms, as r²SCAN puts rutile above anatase, and hcp Co above bcc.", "r²SCAN puts Cu's and Ag's filled d levels too high, so such a compound's gap is typically 0.6 to 1.1 eV too narrow, and can close."], "caution": "Some of these results are doubtful; see the notes after them.", "structure": {"cell": {"a": 4.385, "c": 7.241}, "sites": [["Ag", "2d", "1/3", "2/3", 0.3764], ["Ba", "1a", 0, 0, 0], ["S", "2d", "1/3", "2/3", 0.7441]], "relaxed_in": "r²SCAN", "starting_structure": "a measured one from the Crystallography Open Database"}, "values": {"host_band_gap_eV": 1.97, "stable_charges": [1, 0], "transition_levels": [{"charges": "+1/0", "above_valence_band_eV": 1.95, "below_conduction_band_eV": 0.01, "kind": "shallow donor"}], "formation_energy_with_fermi_level_at_valence_band_top_eV": {"+1": -0.29, "0": 1.66}, "formation_energy_with_fermi_level_in_mid_gap_eV": 0.69, "growth_for_these_energies": {"favours_the_defect": "most", "chemical_potentials_from_elements_at_0_K_eV": {"La": -6.2, "Ba": -4.41}, "in_equilibrium_with": ["the phases into which the crystal would decompose, in its place", "elemental Ag", "solid BaS from the Materials Project", "solid BaAg₈S₅ from the Materials Project", "solid Ba₂LaAg₅S₆ from the Materials Project"]}}, "ground_state": {"method": "r²SCAN", "program": "our DFT code", "energy_above_hull_meV_per_atom": 26, "magnetic_order": "none"}, "notes_on_the_results": {"notes": ["Aligned by the mean electrostatic potential, HSE06's valence-band top lies 0.47 eV below r²SCAN's, and its conduction-band bottom 0.19 eV above r²SCAN's, whose gap is 1.30 eV with the supercell's settings. Unless it is said below, a deep level stays put while those edges move, so its depth changes by that edge's shift.", "The level (+1/0) is shallow: no deeper state of its electron was found by a search that began in PBEsol, and a hydrogen-like model with a calculated band mass of 0.22 free-electron masses binds it by roughly 0.013 eV.", "At a charge of +1, it has 6 S at 2.94 to 2.99 Å and 6 Ag at 3.71 Å, where Ba had 6 S at 3.14 Å and 6 Ag at 3.72 Å.", "These energies put the crystal 7 meV per atom above its competing phases of other formulas, which is within the functional's error, so it is taken as level with them, which narrows the chemical potentials' range or fixes them.", "Where La has a partly filled d or f shell, its levels are less sure, since r²SCAN misplaces such a shell. At a charge of −1 the extra electrons spread widely from each of the search's usual starting structures that settled in PBEsol, whose conduction band lies too low. So four distorted starting structures were relaxed again at a k-point where that band lies 0.68 eV higher. None gave a settled structure with those electrons localised in the gap. A DX centre isn't ruled out.", "With the Fermi level less than 0.29 eV above the valence-band top its energy is below zero, so it would form until it had pushed the Fermi level back.", "The remaining notes are on the crystal's structure and ground state.", "The crystal lies 26 meV per atom above another structure of this formula, one from our own calculations in space group R-3."], "on_the_method": {"known_error": "Twenty donors' levels were 0.15 eV from measured ones on average, but the seven deeper than 0.1 eV were 0.4 off and the worst 1.4; formation energies were 0.5 eV off for Schottky and Frenkel pairs, nearly all in halides, and a like calculation of neutral oxygen vacancies was 0.8 eV off."}}, "run_times": {"this_property": ["Our DFT code, r²SCAN single point (5 atoms, 108 k-points): 7 s on 4 vCPUs (Intel Xeon).", "Our DFT code, HSE06 single point (5 atoms, 144 k-points): 25 s on 16 vCPUs (Intel Xeon).", "Our DFT code, r²SCAN single point with band energies (5 atoms, 196 k-points, bands at 4 k-points): 9 s on 4 vCPUs (Intel Xeon).", "Our DFT code, r²SCAN DFPT Γ-point phonons, permittivity and Born charges with their ground state (5 atoms, 240 k-points, further k-points of its own for the field's response): 23 s on 16 vCPUs (AMD EPYC).", "pydefect, finite-size charge corrections, 9 runs: 2 to 4 s each on 4 vCPUs, summing to 25 s.", "Its runs, timed or not, include those on the perfect crystal, and any on an element, but not those behind its hull of competing phases."]}}